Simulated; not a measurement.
{"material": "amorphous Al₀.₇P₀.₃O₁.₈ on GaN", "family": "amorphous insulators on GaN and silicon carbide", "design": {"channel": "GaN", "host": "Al", "guest": "P", "share": 0.3, "nitrogen": 0}, "what": "one cell of amorphous Al₀.₇P₀.₃O₁.₈", "formula": "Al28O72P12", "method": "Quenched from the melt with the learned potential PET-MAD, which also gave the vibrations, and relaxed with its cell in r²SCAN (our DFT code). The gap with vibrations is from one snapshot, so its difference from the gap at rest is noisy. A gap is at Γ. It passes over one filled level for every 20 anions, and up to as many empty ones that are spread over fewer than ten atoms. The optical permittivity is from r²SCAN in VASP.", "check_against_measurements": {"summary": "Barriers for holes were compared with 18 photoemission values from three groups, mostly of simple oxides on GaN. A change of insulator within one group's values was 0.63 eV off, against 1.03 eV for predicting no change, but among the metal oxides alone it was hardly better than predicting no change. Barriers for electrons failed the same check (1.6 eV off, no better than no change), and oxynitrides, the interface's own dipole and the other properties are unchecked.", "properties": {"barrier for holes": {"bar": "missed, with an error in a change of 0.63 eV, where 0.5 was allowed and predicting no change gives 1.03", "least_change_taken_as_resolved": "0.65 eV"}}, "failed": {"barrier for electrons": "an error in a change of 1.63 eV, against a bar of 0.50 and 1.60 for predicting no change"}}, "caveats": ["The hybrid's gaps of these glasses can miss those of real films by about 2 eV either way. Silica's is 9.9 eV against a measured 8.9 (Afanas'ev and Stesmans, 2000), and MgO's barriers on GaN are 2.3 eV for holes and 0.1 for electrons, against a measured 1.2 and 2.8 (Supardan and colleagues, 2019)."], "caution": "Some of these results are doubtful; see the notes after them.", "quench_ps": 13.8, "partly_crystallised": false, "density_g_cm3": 2.571, "optical_permittivity_zz": 2.319, "gap_ev": {"r2scan": 5.294, "hse06": 6.411, "dielectric_dependent_pbe0": 9.051, "dielectric_dependent_pbe0_with_vibrations": 8.68}, "cations": {"Al": {"anions_around": 4.464, "median_bond_angstrom": 1.796}, "P": {"anions_around": 4.0, "median_bond_angstrom": 1.531}}, "largest_force_left_ev_angstrom": 0.045, "structure_from_learned_potential": {"lattice_angstrom": [[11.442, 0.0, 0.0], [0.0, 11.442, 0.0], [0.0, 0.0, 11.442]], "sites_fractional": [["O", 0.5045, 0.383, 0.9281], ["O", 0.3315, 0.8466, 0.2966], ["O", 0.6, 0.0691, 0.8237], ["Al", 0.0333, 0.0964, 0.128], ["O", 0.3007, 0.42, 0.4594], ["P", 0.8559, 0.1942, 0.9501], ["Al", 0.26, 0.2312, 0.9783], ["O", 0.4267, 0.8086, 0.5258], ["P", 0.5164, 0.2083, 0.4182], ["O", 0.4198, 0.3462, 0.6745], ["O", 0.5944, 0.5465, 0.1729], ["O", 0.5623, 0.3262, 0.1362], ["O", 0.7074, 0.4453, 0.3226], ["O", 0.3792, 0.9374, 0.697], ["O", 0.5568, 0.5446, 0.7625], ["P", 0.4721, 0.8679, 0.6362], ["Al", 0.056, 0.4468, 0.2293], ["P", 0.0677, 0.7987, 0.4102], ["O", 0.5811, 0.8918, 0.9438], ["P", 0.3072, 0.4955, 0.3517], ["O", 0.5781, 0.9435, 0.606], ["Al", 0.4796, 0.6729, 0.8256], ["Al", 0.5595, 0.426, 0.2708], ["Al", 0.2361, 0.5242, 0.0462], ["O", 0.184, 0.7284, 0.7474], ["O", 0.9099, 0.4805, 0.2655], ["O", 0.8686, 0.0948, 0.8619], ["O", 0.1829, 0.5866, 0.9127], ["Al", 0.0307, 0.6257, 0.9842], ["O", 0.9308, 0.5622, 0.9006], ["O", 0.9897, 0.0775, 0.2735], ["O", 0.9611, 0.6539, 0.6657], ["Al", 0.7692, 0.1384, 0.4906], ["O", 0.7711, 0.4414, 0.0639], ["O", 0.7287, 0.4865, 0.6385], ["O", 0.396, 0.4469, 0.2606], ["P", 0.5346, 0.0157, 0.9301], ["O", 0.7684, 0.6785, 0.2033], ["Al", 0.4143, 0.3799, 0.0614], ["O", 0.2749, 0.1837, 0.8392], ["O", 0.7458, 0.869, 0.7742], ["Al", 0.8971, 0.9642, 0.3266], ["O", 0.1868, 0.9583, 0.8615], ["O", 0.4036, 0.0189, 0.9072], ["O", 0.1819, 0.7998, 0.4773], ["P", 0.9132, 0.6395, 0.5413], ["Al", 0.8396, 0.416, 0.3944], ["Al", 0.0027, 0.2044, 0.3636], ["Al", 0.7616, 0.5231, 0.1976], ["O", 0.2113, 0.0605, 0.6404], ["O", 0.8599, 0.877, 0.2032], ["O", 0.5633, 0.0795, 0.0457], ["P", 0.1279, 0.1566, 0.6028], ["O", 0.0591, 0.2985, 0.2603], ["Al", 0.3239, 0.7659, 0.4255], ["Al", 0.2958, 0.0448, 0.7775], ["O", 0.389, 0.5428, 0.0584], ["O", 0.4011, 0.1912, 0.4837], ["O", 0.7899, 0.789, 0.0131], ["O", 0.0713, 0.7726, 0.9538], ["O", 0.5766, 0.672, 0.9476], ["O", 0.3201, 0.9386, 0.1033], ["O", 0.7277, 0.2317, 0.9642], ["O", 0.0864, 0.7961, 0.2802], ["Al", 0.8582, 0.441, 0.9337], ["Al", 0.6486, 0.3617, 0.9969], ["O", 0.1882, 0.5048, 0.291], ["O", 0.2632, 0.3816, 0.0026], ["O", 0.3461, 0.6193, 0.3865], ["O", 0.7219, 0.4448, 0.8547], ["O", 0.0067, 0.6789, 0.4446], ["P", 0.3371, 0.8221, 0.166], ["O", 0.7926, 0.0689, 0.6367], ["Al", 0.6756, 0.9952, 0.7116], ["O", 0.5146, 0.1413, 0.2996], ["P", 0.2609, 0.6584, 0.8289], ["O", 0.518, 0.7702, 0.718], ["O", 0.0895, 0.5232, 0.0942], ["P", 0.6948, 0.5329, 0.7519], ["O", 0.7422, 0.6585, 0.7853], ["O", 0.9676, 0.8883, 0.7381], ["O", 0.3775, 0.2262, 0.0854], ["O", 0.1603, 0.1395, 0.0486], ["Al", 0.21, 0.9941, 0.0103], ["O", 0.0816, 0.9509, 0.0922], ["O", 0.8925, 0.5161, 0.4991], ["Al", 0.5102, 0.6367, 0.0844], ["O", 0.813, 0.7301, 0.5477], ["Al", 0.8471, 0.7681, 0.7029], ["O", 0.0184, 0.1493, 0.6815], ["O", 0.4544, 0.7664, 0.1401], ["O", 0.2358, 0.7401, 0.1232], ["O", 0.6202, 0.1725, 0.4947], ["O", 0.5306, 0.3377, 0.3932], ["Al", 0.3315, 0.3084, 0.5619], ["Al", 0.9204, 0.0427, 0.7264], ["Al", 0.5042, 0.1724, 0.1501], ["Al", 0.45, 0.4298, 0.7875], ["O", 0.7856, 0.0327, 0.3901], ["Al", 0.0883, 0.8029, 0.1225], ["O", 0.8666, 0.2632, 0.4316], ["O", 0.1879, 0.2758, 0.6088], ["O", 0.9613, 0.7058, 0.1167], ["O", 0.3491, 0.5669, 0.7758], ["O", 0.3491, 0.7359, 0.8927], ["P", 0.8388, 0.7656, 0.1342], ["Al", 0.6842, 0.7851, 0.8997], ["O", 0.9044, 0.1505, 0.0664], ["O", 0.9247, 0.3045, 0.9129], ["Al", 0.0953, 0.8422, 0.818], ["O", 0.9823, 0.8953, 0.4398], ["O", 0.085, 0.1409, 0.476]]}, "structure_after_r2scan": {"lattice_angstrom": [[11.75, 0.161, -0.09], [0.161, 11.383, -0.024], [-0.09, -0.024, 11.007]], "sites_fractional": [["O", 0.5053, 0.3852, 0.9338], ["O", 0.3168, 0.8558, 0.2856], ["O", 0.6305, 0.0755, 0.8242], ["Al", 0.0237, 0.0921, 0.1379], ["O", 0.2944, 0.4224, 0.4553], ["P", 0.8542, 0.1971, 0.9553], ["Al", 0.2553, 0.2286, 0.0284], ["O", 0.4326, 0.811, 0.5079], ["P", 0.5241, 0.214, 0.4313], ["O", 0.4026, 0.3307, 0.6889], ["O", 0.5931, 0.5537, 0.1817], ["O", 0.5721, 0.327, 0.1431], ["O", 0.7152, 0.4455, 0.3272], ["O", 0.3686, 0.9177, 0.6913], ["O", 0.5538, 0.5368, 0.7479], ["P", 0.4703, 0.8641, 0.6295], ["Al", 0.0503, 0.4532, 0.232], ["P", 0.0676, 0.8, 0.4056], ["O", 0.5812, 0.8917, 0.9294], ["P", 0.3141, 0.4952, 0.344], ["O", 0.5672, 0.9487, 0.6094], ["Al", 0.4765, 0.6676, 0.818], ["Al", 0.5703, 0.4283, 0.28], ["Al", 0.2334, 0.5281, 0.0733], ["O", 0.1865, 0.7124, 0.7383], ["O", 0.9062, 0.488, 0.263], ["O", 0.874, 0.0919, 0.8712], ["O", 0.1902, 0.5812, 0.9191], ["Al", 0.029, 0.6164, 0.9726], ["O", 0.9263, 0.5583, 0.8885], ["O", 0.9829, 0.0779, 0.2867], ["O", 0.969, 0.6587, 0.6683], ["Al", 0.7682, 0.144, 0.4933], ["O", 0.7634, 0.4517, 0.0577], ["O", 0.7193, 0.4875, 0.6115], ["O", 0.4087, 0.4411, 0.2629], ["P", 0.5519, 0.0224, 0.9191], ["O", 0.7688, 0.6855, 0.2023], ["Al", 0.4161, 0.3842, 0.0741], ["O", 0.2443, 0.1353, 0.9034], ["O", 0.7464, 0.8636, 0.7621], ["Al", 0.8891, 0.9651, 0.3294], ["O", 0.1877, 0.9389, 0.8503], ["O", 0.4311, 0.0432, 0.8754], ["O", 0.1808, 0.8032, 0.4746], ["P", 0.9269, 0.6368, 0.5378], ["Al", 0.8474, 0.4163, 0.3974], ["Al", 0.0019, 0.2048, 0.3791], ["Al", 0.7587, 0.5307, 0.1991], ["O", 0.2329, 0.0834, 0.6516], ["O", 0.8554, 0.8833, 0.1969], ["O", 0.5717, 0.0777, 0.0458], ["P", 0.1321, 0.1622, 0.6158], ["O", 0.0565, 0.3171, 0.2985], ["Al", 0.3194, 0.772, 0.4169], ["Al", 0.3009, 0.0285, 0.7875], ["O", 0.3869, 0.546, 0.0632], ["O", 0.4058, 0.1978, 0.4838], ["O", 0.7852, 0.788, 0.0022], ["O", 0.0639, 0.7631, 0.9405], ["O", 0.5732, 0.669, 0.9439], ["O", 0.3043, 0.9397, 0.0784], ["O", 0.7286, 0.2341, 0.967], ["O", 0.0821, 0.8044, 0.2708], ["Al", 0.85, 0.4435, 0.9248], ["Al", 0.6478, 0.3637, 0.9989], ["O", 0.2076, 0.5015, 0.2568], ["O", 0.2638, 0.3806, 0.028], ["O", 0.3414, 0.6213, 0.3802], ["O", 0.7205, 0.4376, 0.8363], ["O", 0.0182, 0.6743, 0.4387], ["P", 0.3246, 0.827, 0.1502], ["O", 0.8006, 0.0687, 0.6368], ["Al", 0.6818, 0.9946, 0.7009], ["O", 0.533, 0.1447, 0.3101], ["P", 0.2633, 0.6496, 0.8303], ["O", 0.5214, 0.7626, 0.7083], ["O", 0.0796, 0.52, 0.0903], ["P", 0.6889, 0.5284, 0.7329], ["O", 0.7342, 0.6523, 0.7723], ["O", 0.9673, 0.887, 0.7304], ["O", 0.3889, 0.2273, 0.1045], ["O", 0.1534, 0.1484, 0.1019], ["Al", 0.191, 0.0155, 0.9956], ["O", 0.0666, 0.9565, 0.0706], ["O", 0.9137, 0.5091, 0.5057], ["Al", 0.505, 0.6388, 0.0846], ["O", 0.8239, 0.7236, 0.5348], ["Al", 0.8508, 0.7687, 0.696], ["O", 0.0317, 0.1441, 0.7017], ["O", 0.4419, 0.7713, 0.1313], ["O", 0.2276, 0.7396, 0.1135], ["O", 0.6221, 0.1746, 0.5177], ["O", 0.5417, 0.3441, 0.4097], ["Al", 0.3216, 0.3067, 0.5631], ["Al", 0.9254, 0.0426, 0.7305], ["Al", 0.52, 0.1738, 0.1554], ["Al", 0.4516, 0.4269, 0.7874], ["O", 0.7773, 0.0351, 0.39], ["Al", 0.0806, 0.8064, 0.1044], ["O", 0.8654, 0.2615, 0.4415], ["O", 0.1773, 0.2873, 0.61], ["O", 0.9572, 0.7094, 0.1103], ["O", 0.3526, 0.5585, 0.7752], ["O", 0.3495, 0.7323, 0.8875], ["P", 0.8372, 0.7685, 0.1277], ["Al", 0.6788, 0.7776, 0.8865], ["O", 0.901, 0.1617, 0.0804], ["O", 0.9181, 0.3051, 0.9117], ["Al", 0.0962, 0.83, 0.8029], ["O", 0.9776, 0.8907, 0.4429], ["O", 0.0864, 0.1324, 0.4884]]}, "notes_on_the_results": {"known_limit": "Against 12 measured cases on GaN and SiC, ten of this method's conduction edges were within about 0.8 eV, as often high as low. MgO's was about 3 eV too low, and that of an oxide of Al and Ti 1.5 eV too high. So a change in the barrier for electrons between insulators was no better than predicting none. "}, "run_times": ["r²SCAN and HSE06 on the channel's crystal in our DFT code (4 atoms): 11 s on 16 vCPUs (Intel Xeon).", "melt, quench and vibrations of the glass with PET-MAD, 6 runs (112 atoms): 2,508 to 2,716 s each on 4 vCPUs (AMD EPYC).", "r²SCAN relaxation of the glass in our DFT code, 6 runs (112 atoms): 93 to 296 s each on 16 vCPUs (AMD EPYC, Intel Xeon).", "levels of the glass in our DFT code, once with HSE06 and twice with dielectric-dependent PBE0, 6 runs (112 atoms): 156 to 320 s each on 16 vCPUs (AMD EPYC).", "melt and quench of the insulator on the channel with PET-MAD, 10 runs (300 atoms): 800 to 1,832 s each on 16 vCPUs (AMD EPYC, Intel Xeon).", "r²SCAN relaxation of the stack in our DFT code, 10 runs (390 atoms): 252 to 470 s each on 16 vCPUs (AMD EPYC, Intel Xeon)."]}